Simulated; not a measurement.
{"formula": "ZrTe3O8", "space_group": "Ia-3", "property": "band gap", "method": {"name": "HSE06, without phonons or spin–orbit coupling, but for the values that name the coupling", "program": "dft"}, "notes": ["The change that spin–orbit coupling makes to the gap is from HSE06 made self-consistent with it.", "HSE06's band edges weren't searched for again with the coupling, so its gap with that may really be narrower."], "caution": "The crystal's structure or ground state is in some doubt; see the notes after the results.", "structure": {"cell": {"a": 11.391}, "sites": [["Zr", "8a", 0, 0, 0], ["Te", "24d", 0.203, 0, 0.25], ["O", "16c", 0.1667, 0.1667, 0.1667], ["O", "48e", 0.0637, 0.1394, 0.5996]], "relaxed_in": "r²SCAN", "starting_structure": "a measured one from the Crystallography Open Database"}, "values": {"band_gap_eV": 5.08, "gap_type": "direct", "valence_top_at": "Γ", "conduction_bottom_at": "Γ", "least_direct_gap_eV": 5.08, "band_gap_with_spin_orbit_eV": 4.92, "least_direct_gap_with_spin_orbit_eV": 4.92}, "ground_state": {"method": "r²SCAN", "program": "dft", "energy_above_hull_meV_per_atom": 0, "band_gap_eV": 4.27, "band_gap_with_spin_orbit_eV": 4.11, "magnetic_order": "none"}, "notes_on_the_results": {"notes": ["The remaining notes are on the crystal's structure and ground state.", "The ground state's band edges weren't searched for again with spin–orbit coupling, so its gap with that may be too wide."], "on_the_method": {"known_error": "In our tests on crystals other than halides to which it gave 4 to 6 eV, HSE06 missed 14 measured band gaps by 0.4 eV on average, nearly always too narrow, and 28 edges of absorption by as much, either way."}}, "run_times": {"this_property": ["HSE06 single point with band energies (48 atoms, 2×2×2 k-mesh, bands at 1 k-point): 31 s on 32 vCPUs (AMD EPYC).", "HSE06 single point (48 atoms, 2×2×2 k-mesh): 22 s on 16 vCPUs (AMD EPYC).", "HSE06+SOC single point (48 atoms, 2×2×2 k-mesh): 88 s on 32 vCPUs (AMD EPYC).", "Together these used 69 vCPU-minutes."]}}